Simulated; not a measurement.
{"formula": "Mg3MoO6", "space_group": "R3", "property": "surface energy and band edges", "of": {"face": "(1 1 -2 0)", "terminations": ["O, with 2 O at 0.32 Å beneath it as cut", "2 O, with O at 0.26 Å beneath it as cut"]}, "method": {"name": "r²SCAN on a slab, with HSE06 for the band edges that are marked so", "program": "dft", "known_error": "In our tests on ten faces, ionisation energies were on average 0.4 eV off in HSE06 and 0.8 in r²SCAN, and up to 1.1 and 1.7 too low (MgO), and seven faces' affinities 0.3 and 0.4 eV off on average, and up to 0.9 and 1.2; the surface energy is untested."}, "notes": ["Those differ slightly, which adds to the error of any difference between the runs, and can by itself fail a check.", "The band edges are the crystal's own, and leave out the face's states in the gap, which either side may hold.", "The cut breaks 14.7 Mg–O (1.99 to 2.22 Å) and 4.9 Mo–O (1.86 to 1.99 Å) bonds per nm², for the two new faces together.", "The slab's two sides differ, so its energy and stress are their means, and any pair of numbers is in the order of the terminations.", "The slab is bare and stoichiometric. A learned potential (PET-OMat) chose its cut and starting positions, from which r²SCAN relaxed it, with its middle held. A reconstruction may have been missed.", "The remaining notes are on the crystal's structure and ground state.", "The gap in r²SCAN is typically 20 to 30% too narrow, by our tests."], "caution": "Some of these results are doubtful; see the notes after them.", "structure": {"cell": {"a": 5.125, "c": 13.8}, "sites": [["Mg", "3a", 0, 0, 0], ["Mg", "3a", 0, 0, 0.2163], ["Mg", "3a", 0, 0, 0.505], ["Mo", "3a", 0, 0, 0.7085], ["O", "9b", 0.034, 0.3337, 0.7737], ["O", "9b", 0.0453, 0.6736, 0.2799]], "relaxed_in": "r²SCAN", "starting_structure": "a calculated one from the Alexandria database", "slab": {"atoms": 60, "thickness_A": 15.4, "surface_cell": {"a": 5.47, "b": 7.5, "gamma": 84.9}}}, "values": {"mean_surface_energy_J_per_m2": 1.41, "ionisation_energy_eV": [7.86, 7.57], "electron_affinity_eV": [5.04, 4.75], "ionisation_energy_hse06_eV": [8.66, 8.35], "electron_affinity_hse06_eV": [4.81, 4.5], "filled_surface_states_above_valence_top_eV": 1.31, "mean_tensile_surface_stress_averaged_over_directions_N_per_m": 1.6, "outer_atoms_move_out_from_slab_middle_A": [{"O": -0.11}, {"O": {"least": -0.14, "greatest": -0.03}}]}, "ground_state": {"method": "r²SCAN", "program": "dft", "energy_above_hull_meV_per_atom": 44, "magnetic_order": "none"}, "notes_on_the_results": {"notes": ["Relaxing forms new Mg–O bonds of 1.91 Å in place of severed ones.", "It moves Mg atoms by up to 1.1 Å, so the values are of a face that has rearranged, and may no longer end as it was cut."]}, "run_times": {"this_property": ["The learned potential PET-OMat, first guess at the structure, which DFT may not use (10 atoms): 8 s on 4 vCPUs (Intel Xeon).", "The learned potential PET-OMat, screening and relaxations of candidate slabs, 6 runs (at most 128 atoms): from 2.4 min (1 face) to 12 min (14 faces) on 16 vCPUs, summing to 29 min.", "r²SCAN single point, 2 runs (50 atoms, cell with vacuum): 40 s (16 k-points) and 6.9 min (121 k-points) on 4 vCPUs.", "r²SCAN single point, 13 runs: from 7 s (10 atoms, 96 k-points) to 6.0 min (90 atoms, 9 k-points, cell with vacuum) on 4 vCPUs, summing to 19 min.", "r²SCAN single point, 6 runs: from 4 s (90 atoms, 8 k-points, cell with vacuum) to 9 s (90 atoms, 56 k-points, cell with vacuum) on one H100 GPU, summing to 37 s.", "r²SCAN single point, 2 runs (90 atoms, cell with vacuum): 71 s (9 k-points) and 7.2 min (56 k-points) on 16 vCPUs (Intel Xeon).", "r²SCAN relaxation in a fixed cell, 4 runs (cell with vacuum): from 20 s (40 atoms, 9 k-points, 6 steps) to 86 s (90 atoms, 9 k-points, 7 steps) on 16 vCPUs (AMD EPYC), summing to 2.9 min.", "r²SCAN single point, 5 runs (cell with vacuum): from 12 s (60 atoms, 6 k-points) to 66 s (90 atoms, 16 k-points) on 16 vCPUs (AMD EPYC), summing to 2.5 min.", "r²SCAN single point (40 atoms, 6 k-points, cell with vacuum): 27 s on 4 vCPUs (AMD EPYC).", "r²SCAN single point with band energies, 2 runs (cell with vacuum): 54 s (60 atoms, 12 k-points, bands at 29 k-points) and 1.7 min (90 atoms, 16 k-points, bands at 20 k-points) on 16 vCPUs (AMD EPYC).", "r²SCAN single point with band energies (10 atoms, 98 k-points, bands at 1 k-point): 6 s on 4 vCPUs (AMD EPYC).", "HSE06 single point with band energies (10 atoms, 98 k-points, bands at 4 k-points): 24 s on 16 vCPUs (AMD EPYC).", "HSE06 single point, 2 runs (6 k-points, cell with vacuum): 51 s (40 atoms) and 1.7 min (60 atoms) on 16 vCPUs (AMD EPYC).", "r²SCAN single point with band energies (10 atoms, 4×4×4 k-mesh, bands at 1 k-point): 6 s on 4 vCPUs (Intel Xeon 6975P-C).", "Together these used 15 vCPU-hours and 37 s of an H100.", "These runs were for 6 cuts of its faces together."]}}